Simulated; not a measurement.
{"formula": "Mg3HgSe4", "space_group": "Pmn2_1", "property": "point defect", "of": {"defect": "Li on Hg's site"}, "method": {"name": "r²SCAN+rVV10 supercell at one k-point, searched from several starting structures in PBEsol, corrected for its size, and set against HSE06's band edges", "program": "VASP 6.6.1, with our DFT code for the band edges and the permittivity, and pydefect 0.10.1 for the correction", "known_error": "Twenty-four acceptors' levels were 0.26 eV from measured ones on average, and mostly too deep; formation energies were 0.5 eV off for Schottky and Frenkel pairs, nearly all in halides, and a like calculation of neutral oxygen vacancies was 0.8 eV off."}, "notes": ["Charges from +1 to −1 were calculated, in a supercell of 48 atoms whose images lie 10.1 Å apart. There, at one mean-value k-point, away from Γ, VASP relaxed seven defect structures with PBEsol, and then, with r²SCAN+rVV10, the best at each charge that the defect held. A relaxation stops, often at its first step in the second functional, once it is predicted to gain under 4 meV more in the first or 8 meV in the second, and that gain is counted. One that runs out of steps may have up to 50 meV left. The size correction (after Kumagai and Oba) uses a static permittivity of 8.5 to 9.2 by axis.", "Only the nearest neighbours are listed, so longer bonds may be left out.", "The remaining notes are on the crystal's structure and ground state.", "The gap in r²SCAN+rVV10 is typically 20 to 30% too narrow, by our tests."], "caution": "Some of these results are doubtful; see the notes after them.", "values": {"stable_charges": null, "transition_levels": null, "formation_energy_with_fermi_level_at_valence_band_top_eV": null, "formation_energy_with_fermi_level_in_mid_gap_eV": null}, "structure": {"cell": {"a": 8.466, "b": 7.33, "c": 6.896}, "sites": [["Mg", "2a", 0, 0.1674, 0], ["Mg", "4b", 0.2496, 0.3337, 0.4996], ["Hg", "2a", 0, 0.833, 0.5028], ["Se", "2a", 0, 0.1767, 0.372], ["Se", "2a", 0, 0.8342, 0.8905], ["Se", "4b", 0.2425, 0.3378, 0.8718]], "relaxed_in": "r²SCAN+rVV10", "starting_structure": "a calculated one from the Alexandria database"}, "ground_state": {"method": "r²SCAN+rVV10", "program": "our DFT code", "energy_above_hull_meV_per_atom": 30, "magnetic_order": "none"}, "notes_on_the_results": {"notes": ["The band edges are HSE06's, by our DFT code, 2.6 eV apart. Aligned by the mean electrostatic potential, HSE06's valence-band top lies 0.31 eV below r²SCAN+rVV10's, and its conduction-band bottom 0.17 eV above r²SCAN+rVV10's, whose gap is 2.09 eV with the supercell's settings. These values leave out spin–orbit coupling, which narrows the ground state's gap by 0.10 eV. Unless it is said below, a deep level stays put while those edges move, so its depth changes by that edge's shift.", "The defect's levels aren't settled, since at a charge of +1 the whole cell rearranged. Started from the same rearrangement, the perfect supercell gains nothing that matters in PBEsol, so the rearrangement is the defect's own, and reaches too far for this cell.", "The study goes on without counting those runs of the defect, so none of the numbers below is settled. That leaves no calculated state at a charge of +1, though one there may be stable. It may lie far lower, so any formation energy below may be far too high, and any charge beyond those that were calculated is a guess. As the Fermi level rises through the gap, the defect's charge goes from 0 to −1. (0/−1) lies 0.68 eV above the valence-band top and 1.89 eV below the conduction-band bottom: its hole traps itself on a single Se (one with 1 Li and 3 Mg neighbours). That comes from the closed shell's own orbital, counted from the band edge, which avoids the self-interaction that spreads such a carrier. This level moves with that edge, so HSE06's shift is no part of its depth.", "At a charge of −1, it has 4 Se at 2.57 Å, where Hg had 4 Se at 2.67 Å. At a charge of 0 the defect has the trapped hole. 79% of its orbital is on one Se. The Se's 3 bonds to Mg, of 2.52 Å, lengthen by 0.10 Å, and its bond to Li, of 2.58 Å, lengthens by 0.91 Å. The Se moves 0.48 Å relative to those neighbours.", "Formation energy, not settled: 0.31 eV with the Fermi level in mid-gap (0.91 eV at the valence-band top and −0.97 eV at the conduction-band bottom), under the conditions of growth that favour the defect most, with chemical potentials, counted from the elements at 0 K, of −2.10 eV for Li and −0.44 eV for Hg, in equilibrium with solid HgSe from the Materials Project, solid MgSe from the Materials Project, solid Li₂Se from the Materials Project and solid MgSe₂ from the Materials Project. Where the energy is below zero, the defect would form until it had moved the Fermi level. These energies put the crystal 30 meV per atom above its competing phases of other formulas, which is within the functional's error, so it is taken as level with them, which narrows the chemical potentials' range or fixes them.", "At a charge of 0 the defect can capture an electron from the conduction-band bottom, which frees 1.89 eV. Its luminescence isn't settled, since its levels aren't, so these numbers are only for information. The atoms then move, by 4.4 amu^½ Å in mass-weighted distance, and give 0.78 eV to phonons, so the emission peaks at 1.11 eV. Of that relaxation, 0.12 eV is the correction for the cell's size, mostly for the ions' polarisation beyond it. The motion and its forces are only those within the cell. By the forces that set off that motion, the phonons' mean energy is 25 meV, and so the Huang–Rhys factor is 31. That makes the band 0.33 eV wide at half its height in the cold, and 0.49 eV at 300 K. The two states' parabolas cross 0.39 eV up, which is the classical barrier to capture without light. Any error in HSE06's gap passes into these energies.", "At a charge of +1 at least one starting structure didn't settle, or rearranged the whole cell, and is left out.", "These further numbers aren't settled. A state at a charge of +1 isn't counted, since the whole cell rearranged. If it is counted, then by r²SCAN+rVV10's own states, at +1 and −1, without the trapped one, (+1/−1) lies 0.16 eV above the valence-band top."]}, "run_times": {"this_property": ["Our DFT code, r²SCAN single point, 2 runs (16 atoms): 12 s (24 k-points) and 42 s (96 k-points) on 4 vCPUs (AMD EPYC).", "Our DFT code, r²SCAN single point with band energies (16 atoms, 24 k-points, bands at 54 k-points): 20 s on 16 vCPUs (AMD EPYC).", "Our DFT code, r²SCAN single point with band energies, 2 runs (16 atoms): 24 s (24 k-points, bands at 9 k-points) and 34 s (54 k-points, bands at 4 k-points) on 4 vCPUs (AMD EPYC).", "Our DFT code, HSE06 single point with band energies (16 atoms, 36 k-points, bands at 1 k-point): 3.1 min on 16 vCPUs (AMD EPYC).", "Our DFT code, r²SCAN DFPT Γ-point phonons, permittivity and Born charges with their ground state (16 atoms, 36 k-points, further k-points of its own for the field's response): 2.1 min on 16 vCPUs (AMD EPYC).", "pydefect, finite-size charge corrections, 11 runs: 2 to 4 s each on 4 vCPUs (AMD EPYC), summing to 32 s.", "Its runs, timed or not, include those on the perfect crystal, and any on an element, but not those behind its hull of competing phases."]}}